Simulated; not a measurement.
{"formula": "Cd3SeS2", "space_group": "Fdd2", "property": "electric field gradients and quadrupole couplings", "method": {"name": "r²SCAN+rVV10", "program": "dft", "known_error": "In our tests on 74 crystals, 83 quadrupole couplings of various elements lay typically 10% from the measured ones, and within 25% four times in five, though small ones can be far off."}, "notes": ["The gradients are for atoms at rest. Vzz is the tensor's principal value of largest size. A coupling is the size of eQVzz/h, for the isotope's tabulated quadrupole moment Q (Stone, IAEA, INDC(NDS)-0833, 2021). A site's number counts its element's sites in the structure's order.", "The remaining notes are on the crystal's structure and ground state.", "The gap in r²SCAN+rVV10 is typically 20 to 30% too narrow, by our tests."], "caution": "Some of these results are doubtful; see the notes after them.", "values": {"sites": {"Cd1": {"Vzz_1e21_V_per_m2": 1.69, "asymmetry": 0.19}, "Cd2": {"Vzz_1e21_V_per_m2": -1.51, "asymmetry": 0.68}, "Cd3": {"Vzz_1e21_V_per_m2": 1.29, "asymmetry": 0.62}, "Se": {"Vzz_1e21_V_per_m2": -1.01, "asymmetry": 0.39}, "S1": {"Vzz_1e21_V_per_m2": -0.58, "asymmetry": 0.81, "Vzz_axis": "along c", "isotope": "33S", "quadrupole_coupling_size_MHz": 0.972, "highest_NQR_line_MHz": 0.536}, "S2": {"Vzz_1e21_V_per_m2": 0.53, "asymmetry": 0.29, "Vzz_axis": "at 77° to its shortest bond (to Cd)", "isotope": "33S", "quadrupole_coupling_size_MHz": 0.889, "highest_NQR_line_MHz": 0.451}, "S3": {"Vzz_1e21_V_per_m2": 0.81, "asymmetry": 0.54, "Vzz_axis": "at 57° to its shortest bond (to Cd)", "isotope": "33S", "quadrupole_coupling_size_MHz": 1.37, "highest_NQR_line_MHz": 0.715}}}, "structure": {"cell": {"a": 8.391, "b": 25.18, "c": 11.857}, "sites": [["Cd", "16b", 0.0003, 0.2462, 0], ["Cd", "16b", 0.007, 0.0815, 0.5045], ["Cd", "16b", 0.0073, 0.4174, 0.5066], ["Se", "16b", 0.0007, 0.3317, 0.1283], ["S", "8a", 0, 0, 0.1292], ["S", "8a", 0, 0, 0.6293], ["S", "16b", 0.0004, 0.1656, 0.1284]], "relaxed_in": "r²SCAN+rVV10", "starting_structure": "a calculated one from the Alexandria database"}, "ground_state": {"method": "r²SCAN+rVV10", "program": "dft", "energy_above_hull_meV_per_atom": 5, "magnetic_order": "none"}, "notes_on_the_results": {"notes": ["By Löwdin's projections, S1's p orbital along the axis of Vzz holds 1.75 electrons, and the two across it 1.75 each on average; S2's p orbital along the axis of Vzz holds 1.74 electrons, and the two across it 1.75 each on average; S3's p orbital along the axis of Vzz holds 1.74 electrons, and the two across it 1.75 each on average. These counts move charge from anions to cations, so they compare only between sites with like neighbours, and to about 0.03 electron. In our tests an imbalance of under 0.2 electron followed the gradient poorly.", "Where the asymmetry is near 1, Vzz's sign and axis say little."]}, "run_times": {"this_property": ["r²SCAN+rVV10 single point with electric field gradients (24 atoms, 75 k-points): 19 s on 16 vCPUs (AMD EPYC).", "r²SCAN+rVV10 single point (24 atoms, 75 k-points): 29 s on 16 vCPUs (AMD EPYC).", "Together these used 13 vCPU-minutes."]}}